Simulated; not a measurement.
{"subject": "InN with S on 6.25% of the N sites (2.0×10²¹ cm⁻³)", "series": ["Dopants on 6.25% of the N sites of InN (2.0×10²¹ cm⁻³)", "S on N in InN"], "host": {"name": "InN", "space_group": "P6_3mc", "conventional_vectors_ang": {"a": [1.774, 3.072, 0.0], "b": [1.774, -3.072, 0.0], "c": [0.0, 0.0, -5.722]}, "about": "Its lattice was relaxed beforehand in our DFT code, with r²SCAN.", "conduction_edge_at": "Γ", "valence_edge_at": "Γ"}, "cell": {"about": "One neutral dopant in a periodic cell with the undoped lattice, so the dopants form an ordered array, all of them substitutional, with no pairs, clusters or compensating defects. It doesn't show whether so much can be dissolved, or how much of it would be active in a real sample. In particular, one neutral dopant can't form a negative DX centre by taking another's electron.", "formula": "In16N15S", "nearest_dopants_apart_ang": 7.1, "vectors_ang": [[3.547, -6.144, 0.0], [-3.547, -6.144, 0.0], [0.0, 0.0, -11.444]]}, "structure": {"method": "r²SCAN in VASP 6.6.1 (our patched build), on a k-mesh of 4×4×4, shifted off Γ, with our own optimiser. PBEsol first relaxed 6 starts with no symmetry in a cell of 72 atoms: the dopant on its site, with its neighbours moved out or in, with a bond broken in either of two ways, and shaken. r²SCAN then relaxed the lowest few there, each with the symmetry that it nearly had, and the best once more with no symmetry and a bond stretched. The lowest, and up to three others that might be lower at this concentration, were then relaxed in this cell. A form with less symmetry is taken only if it's lower by about 0.03 eV. In r²SCAN, a dopant whose valence differs from the replaced atom's began with a moment, and unless one is given lost it, or was lower without it. A hybrid's own relaxation, which wasn't run, might trap a carrier that this leaves free.", "site": "N site, beside 4 In", "point_group": "3m", "keeps_the_site's_symmetry": true, "dopant's_move_ang": 0.11, "bonds_ang": ["In 2.435", "In 2.435", "In 2.435", "In 2.500"], "the_replaced_atom's_bonds_ang": ["In 2.161", "In 2.161", "In 2.161", "In 2.171"], "atoms_near_the_dopant_ang": ["S 0.000 0.000 0.000", "In 0.000 2.254 0.923", "In -1.952 -1.127 0.923", "In 1.952 -1.127 0.923", "In 0.000 0.000 -2.500", "N 0.000 2.095 -2.816", "N -1.814 -1.047 -2.816", "N 1.814 -1.047 -2.816"]}, "lattice_strain": {"method": "r²SCAN in VASP 6.6.1 (our patched build): the doped cell's stress, less the undoped cell's and corrected for the plane waves' cutoff and the forces left on its atoms, over the host's stiffness. This is the strain that would free the cell, to first order, averaged over the dopant's orientations. It includes the free carriers' own effect. The bands below are at the undoped lattice, and the gap's further change is the undoped host's under this strain, in r²SCAN.", "known_error": "Against measured lattices, for 17 dopants in Si, Ge, diamond, GaAs, GaSb and two oxides, the median error in the strain over the dopants' density was 0.25 Å³, or 9%, with every sign right, which passed our check. In those oxides, Nb's in SrTiO₃ was 1% too large, and Sn's in In₂O₃ 37% too small. It has no layered host.", "mean_linear_strain_percent": 1.242, "by_axis_percent": {"across c": 1.064, "along c": 1.598}, "linear_strain_over_the_dopants'_density_ang3": 6.2}, "bands": {"method": "Each method is a self-consistent run in VASP 6.6.1 (our patched build) on the structure above, with a Gaussian smearing of 0.08 eV and no spin–orbit coupling. Our own script unfolds its orbitals by projecting them on the host's Bloch states. A doped cell's band edge is where most of the weight of the host's edge state has gone, so the dopant's own states may lie in the gap beyond it. Where the dopant splits degenerate states, an edge or valley is the mean of those that fold onto one k-point of the cell. Changes are from the same cell with no dopant, and an edge's own shift is against the mean potential at the cores of the host's atoms beyond the dopant's neighbours. A share on an atom is that of the weight within all the atoms' spheres. Carriers count as free where over half of their orbital (or 35%, if that gives a whole number of them) lies on the host's few states nearest the edge, or nearly all on its nearest dozen, and the edge itself holds some. Two filled orbitals that share one such state evenly count as one. The plane waves reach 430 eV, with the PAW files In_d_GW, N_GW and S_GW. The undoped host's Fermi surface for that many carriers comes from fine k-meshes of its primitive cell, in the same method, at 0 K, and gives the rigid bands' values. The unfolded band's shift and slope at one pair of k-points then give the values with the dopant, and those with the same carriers in a uniform background in its place. Those points lie away from the array's Bragg planes, on HSE06's surface for the nearest of 0.5, 1, 2 or 3 carriers in the cell. An ordered array also slows an orbital just by mixing in the host's states that it folds nearby, as a random alloy wouldn't. So the slope is divided by that which the same mixture of up to 14 of the nearest would have in the rigid bands. The Fermi level and the edges keep the array's repulsion between those states, except among nearly level ones, whose mean is taken. The optical mass is ne²/ε₀ωp², with ωp unscreened, so a measured plasma edge lies lower by about √ε∞. It has no enhancement by phonons. None of these functionals has the carriers' dynamical screening, which narrows a real doped crystal's gap, and only the hybrid has part of their exchange. The absorption edge is the lowest vertical transition that the carriers don't block, whether or not it's allowed, with no excitons or band tails. The band that holds no carriers is taken to shift as its edge does. The array folds host states near the conduction edge onto each other, and the dopant's self-consistent potential mixes them. The scattering potential is the root-mean-square matrix element between those that first become nearly level, about 1.44 eV from the edge and 0.55 Å⁻¹ apart, times the cell's volume. Where a second band is nearly level at the same wavevector, the mean includes the element with it too, which may be zero by symmetry. In the Born approximation the rate of scattering between them goes as its square. It isn't a mobility, and says nothing of scattering between other states. It's left out where the dopant mixes them strongly with further levels.", "known_error": "The masses missed our check against measured plasma energies: for 10 pairs of host and dopant, HSE06's median error was 32%, and the meta-GGAs' 19 to 34%. In HSE06, Mo in In₂O₃ got no mass, and counts as a miss. P in Ge was within 1%, Sn in In₂O₃ about 10% too light, C in GaAs 45% too heavy, and Nb in SrTiO₃ 65% too light. Two labs' masses for Al in ZnO themselves differ by a factor of 1.8. The rise of the absorption edge, or of the Fermi level over the valence edge, missed our check: for 10 donors in oxides and GaN, HSE06's was always above the measured one, by a median of 0.24 eV, or 82%, and the meta-GGAs' by 0.23 to 0.29 eV. It had the right order in 39 of the 41 pairs of one lab's samples that differ by over 0.05 eV. The gap's narrowing by carriers missed our check: for Si in β-Ga₂O₃ and Zn in GaAs, HSE06 gave only about 12% of that inferred from measurements, and the meta-GGAs about 5%. In our tests on F in ZnO and Al in Si, a cutoff of 620 eV with finer grids moved the meta-GGAs' change of gap, Fermi level and mass by at most 1%. For Al in 54 atoms of Si, a finer k-mesh moved HSE06's by 3%, 1% and under 1%. The array's shape matters. For 147 dopants in two shapes of cell, scaled to one concentration, r²SCAN's change of gap differed by a median of 0.012 eV (28% of it), and for one in ten by over 0.04 eV, or more than its own size. Between two shapes of cell, for 120 donors and acceptors in r²SCAN, the dopant's effect on the Fermi level differed by a median of 0.006 eV (2% of its depth), and for one in ten by over 0.04 eV (9%). Its effect on the mass differed by under 4% of the mass for nine in ten.", "HSE06, a screened hybrid": {"k_mesh": "3×3×3, through Γ", "spin": "It was run without spin.", "outcome": "Each dopant gives 1 free electron to the host's conduction band, or 2.0×10²¹ cm⁻³.", "undoped_gap_eV": 0.668, "gap_change_eV": -0.086, "conduction_edge": {"shift_eV": -0.184, "weight_kept_percent": 96, "on_the_dopant_percent": 1.7}, "valence_edge": {"shift_eV": -0.098, "weight_kept_percent": 93, "on_the_dopant_percent": 1.5}, "free_electrons": {"with_the_dopant": {"fermi_level_above_the_conduction_edge_eV": 2.106, "fermi_level_above_the_valence_edge_eV": 2.688, "absorption_edge's_rise_eV": 2.304, "optical_mass_in_electron_masses": 0.515, "unscreened_plasma_energy_eV": 2.32}, "undoped_in_a_uniform_background": {"gap_change_eV": -0.182, "fermi_level_above_the_conduction_edge_eV": 2.175, "absorption_edge's_rise_eV": 2.277, "optical_mass_in_electron_masses": 0.513, "unscreened_plasma_energy_eV": 2.32}, "undoped_with_rigid_bands": {"fermi_level_above_the_conduction_edge_eV": 2.099, "absorption_edge's_rise_eV": 2.382, "optical_mass_in_electron_masses": 0.522, "optical_mass_by_axis": {"across c": 0.536, "along c": 0.496}, "unscreened_plasma_energy_eV": 2.3, "states_at_the_fermi_level_per_eV_cm3": 2.7e+21}}, "band_at_the_fermi_surface": {"slope_over_the_undoped_band's": 1.01, "with_only_the_seven_nearest_put_down_to_the_array": 1.0, "with_the_array's_own_slowing": 0.98, "weight_kept_percent": 93, "on_the_dopant_percent": 1.8, "mostly_in_its_shell": "p", "on_the_replaced_atom_when_undoped_percent": 3.8}, "scattering_potential_for_electrons_eV_ang3": 39.0}, "r²SCAN, a meta-GGA": {"k_mesh": "6×6×6, shifted off Γ", "spin": "It was run without spin.", "outcome": "Each dopant gives 1 free electron to the host's conduction band, or 2.0×10²¹ cm⁻³.", "undoped_gap_eV": 0.069, "conduction_edge": {"note": "It isn't well defined, since this method nearly closes the host's gap, so that it mixes with a valence state of the same symmetry."}, "valence_edge": {"shift_eV": -0.08, "weight_kept_percent": 92, "on_the_dopant_percent": 1.3}, "free_electrons": {"with_the_dopant": {"fermi_level_above_the_valence_edge_eV": 2.124, "absorption_edge's_rise_eV": 2.321, "optical_mass_in_electron_masses": 0.577, "unscreened_plasma_energy_eV": 2.19}, "undoped_in_a_uniform_background": {"fermi_level_above_the_conduction_edge_eV": 2.067, "absorption_edge's_rise_eV": 2.298, "optical_mass_in_electron_masses": 0.577, "unscreened_plasma_energy_eV": 2.19}, "undoped_with_rigid_bands": {"fermi_level_above_the_conduction_edge_eV": 2.065, "absorption_edge's_rise_eV": 2.33, "optical_mass_in_electron_masses": 0.575, "optical_mass_by_axis": {"across c": 0.59, "along c": 0.549}, "unscreened_plasma_energy_eV": 2.19, "states_at_the_fermi_level_per_eV_cm3": 3e+21}, "rigid_bands'_change_with_spin_orbit_coupling": {"fermi_level's_depth_eV": -0.002, "optical_mass_percent": 0}}, "band_at_the_fermi_surface": {"slope_over_the_undoped_band's": 1.0, "with_only_the_seven_nearest_put_down_to_the_array": 0.99, "with_the_array's_own_slowing": 0.97, "weight_kept_percent": 93, "on_the_dopant_percent": 1.7, "mostly_in_its_shell": "p", "on_the_replaced_atom_when_undoped_percent": 3.7}}, "TASK, a meta-GGA made for band gaps": {"k_mesh": "6×6×6, shifted off Γ", "spin": "It was run without spin.", "outcome": "Each dopant gives 1 free electron to the host's conduction band, or 2.0×10²¹ cm⁻³.", "undoped_gap_eV": 0.585, "gap_change_eV": -0.009, "conduction_edge": {"shift_eV": -0.089, "weight_kept_percent": 95, "on_the_dopant_percent": 1.6}, "valence_edge": {"shift_eV": -0.08, "weight_kept_percent": 92, "on_the_dopant_percent": 1.2}, "free_electrons": {"with_the_dopant": {"fermi_level_above_the_conduction_edge_eV": 2.016, "fermi_level_above_the_valence_edge_eV": 2.593, "absorption_edge's_rise_eV": 2.28, "optical_mass_in_electron_masses": 0.528, "unscreened_plasma_energy_eV": 2.29}, "undoped_in_a_uniform_background": {"gap_change_eV": -0.103, "fermi_level_above_the_conduction_edge_eV": 2.095, "absorption_edge's_rise_eV": 2.263, "optical_mass_in_electron_masses": 0.525, "unscreened_plasma_energy_eV": 2.29}, "undoped_with_rigid_bands": {"fermi_level_above_the_conduction_edge_eV": 2.061, "absorption_edge's_rise_eV": 2.332, "optical_mass_in_electron_masses": 0.524, "optical_mass_by_axis": {"across c": 0.539, "along c": 0.498}, "unscreened_plasma_energy_eV": 2.3, "states_at_the_fermi_level_per_eV_cm3": 2.7e+21}}, "band_at_the_fermi_surface": {"slope_over_the_undoped_band's": 0.99, "with_only_the_seven_nearest_put_down_to_the_array": 0.98, "with_the_array's_own_slowing": 0.95, "weight_kept_percent": 91, "on_the_dopant_percent": 1.7, "mostly_in_its_shell": "p", "on_the_replaced_atom_when_undoped_percent": 3.9}, "scattering_potential_for_electrons_eV_ang3": 41.0}, "LAK, a meta-GGA made for gaps and bonding": {"k_mesh": "6×6×6, shifted off Γ", "spin": "It was run without spin.", "outcome": "Each dopant gives 1 free electron to the host's conduction band, or 2.0×10²¹ cm⁻³.", "undoped_gap_eV": 0.349, "gap_change_eV": 0.042, "conduction_edge": {"shift_eV": -0.04, "weight_kept_percent": 96, "on_the_dopant_percent": 1.5}, "valence_edge": {"shift_eV": -0.082, "weight_kept_percent": 91, "on_the_dopant_percent": 1.1}, "free_electrons": {"with_the_dopant": {"fermi_level_above_the_conduction_edge_eV": 1.964, "fermi_level_above_the_valence_edge_eV": 2.355, "absorption_edge's_rise_eV": 2.266, "optical_mass_in_electron_masses": 0.559, "unscreened_plasma_energy_eV": 2.22}, "undoped_in_a_uniform_background": {"gap_change_eV": -0.041, "fermi_level_above_the_conduction_edge_eV": 2.031, "absorption_edge's_rise_eV": 2.249, "optical_mass_in_electron_masses": 0.556, "unscreened_plasma_energy_eV": 2.23}, "undoped_with_rigid_bands": {"fermi_level_above_the_conduction_edge_eV": 2.016, "absorption_edge's_rise_eV": 2.275, "optical_mass_in_electron_masses": 0.556, "optical_mass_by_axis": {"across c": 0.568, "along c": 0.532}, "unscreened_plasma_energy_eV": 2.23, "states_at_the_fermi_level_per_eV_cm3": 2.9e+21}}, "band_at_the_fermi_surface": {"slope_over_the_undoped_band's": 0.99, "with_only_the_seven_nearest_put_down_to_the_array": 0.98, "with_the_array's_own_slowing": 0.96, "weight_kept_percent": 92, "on_the_dopant_percent": 1.7, "mostly_in_its_shell": "p", "on_the_replaced_atom_when_undoped_percent": 3.7}, "scattering_potential_for_electrons_eV_ang3": 34.0}, "agreement": "The methods agree on the number of free carriers. At the undoped lattice the gap narrows in HSE06, and changes by no more than 0.01 eV in TASK, and widens in LAK. Against the rigid bands', the optical mass changes by no more than 8% in HSE06, r²SCAN, TASK and LAK."}, "run_times": ["PBEsol relaxation of a doped cell in VASP, 6 runs (72 atoms): 275 to 517 s each on 8 vCPUs (AMD EPYC).", "r²SCAN relaxation of a doped cell in VASP, 2 runs (72 atoms): 2,065 to 9,442 s each on 32 vCPUs (AMD EPYC, Intel Xeon).", "r²SCAN relaxation of a doped cell in VASP (32 atoms): 1,001 s on 16 vCPUs (Intel Xeon).", "r²SCAN bands of the doped cell in VASP (32 atoms): 1,169 s on 16 vCPUs (AMD EPYC).", "r²SCAN stress of the doped cell in VASP (32 atoms): 1,633 s on 16 vCPUs (AMD EPYC).", "r²SCAN stress of the undoped cell in VASP (32 atoms): 768 s on 16 vCPUs (AMD EPYC).", "r²SCAN bands of the undoped cell in VASP (32 atoms): 674 s on 16 vCPUs (AMD EPYC).", "r²SCAN bands of the undoped cell with carriers in a uniform background in VASP (32 atoms): 602 s on 16 vCPUs (AMD EPYC).", "TASK bands of the doped cell in VASP (32 atoms): 828 s on 16 vCPUs (Intel Xeon).", "TASK bands of the undoped cell in VASP (32 atoms): 733 s on 16 vCPUs (Intel Xeon).", "TASK bands of the undoped cell with carriers in a uniform background in VASP (32 atoms): 827 s on 16 vCPUs (Intel Xeon).", "LAK bands of the doped cell in VASP (32 atoms): 749 s on 16 vCPUs (Intel Xeon).", "LAK bands of the undoped cell in VASP (32 atoms): 592 s on 16 vCPUs (AMD EPYC).", "LAK bands of the undoped cell with carriers in a uniform background in VASP (32 atoms): 503 s on 16 vCPUs (AMD EPYC).", "HSE06 bands of the doped cell in VASP (32 atoms): 6,309 s on 32 vCPUs (AMD EPYC).", "HSE06 bands of the undoped cell in VASP (32 atoms): 4,806 s on 32 vCPUs (AMD EPYC).", "HSE06 bands of the undoped cell with carriers in a uniform background in VASP (32 atoms): 5,052 s on 32 vCPUs (AMD EPYC)."]}